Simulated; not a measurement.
{"title": "Diffusion of Ga through hexagonal MoC, by Mo vacancies", "series": ["Ga in conducting carbides, on a metal's site", "Guests in hexagonal MoC, on the Mo site"], "method": "Plane-wave PAW DFT in our DFT code, in a neutral periodic cell of the ideal crystal, of fixed size, at 0 K, with no zero-point energy or spin–orbit coupling. The learned potential PET-OMat-S 1.0 proposed starting structures, and gives none of the values. r²SCAN relaxed them with quicker settings: a 2×2×2 k-mesh, a smearing of 0.2 eV, coarser grids, larger cores for a host's late metals, and plane waves that fade out around 390 eV. r²SCAN's energies are single points at those structures, on a 6×6×6 mesh (interpolated from a coarser one) with that cutoff at 450 eV and a search for lower electronic and magnetic states, and are extrapolated from a smearing of 0.1 eV to none. PBEsol, RPBE and optB86b-vdW gave single points on the coarse mesh, with spin only where r²SCAN has moments and with those structures stretched to each one's own lattice, and take r²SCAN's correction for the mesh.", "search": "The potential found 33 forms and tried 151 paths between them. r²SCAN then made 19 relaxations, screened the saddles that could matter by single points, and made 15 climbing-image elastic bands, from bent starts. No saddle's vibrations were calculated. The search allows one vacancy, within 5.1 Å of the guest, and at most one host atom on a wrong site, so it leaves out clusters of vacancies. This is diffusion through the perfect lattice, while in a real film grain boundaries are often much faster.", "definitions": "The migration barrier is the highest saddle of the lowest path found on which the guest can travel without end, over the defect's lowest form. The pair has to travel as a whole, so the vacancy must also get round the guest, or leave it and come back. A binding energy is positive where the two attract. The activation energies are the highest saddle over the lone guest on its site, with and without the cost of making the vacancy, and hold at low temperature while few guests are paired. But where a vacancy costs less than the binding energy, most guests on these sites are paired in equilibrium, so the one with equilibrium vacancies counts from the pair, and equals the migration barrier. Clusters aren't allowed for. A guest that prefers another sort of site has to pay that difference too. A removed host atom goes to a reservoir at either of two limits. Each is where the host meets that pure element (body-centred cubic Mo; diamond) or, if that comes first, where the other element's vacancies cost nothing. Each method has its own limits, which are named as in r²SCAN. These are outer bounds, which ignore antisites, the host's other compounds and any that the guest would form. A relaxation volume is by how much the defect would swell the crystal at a fixed shape (which the bulk modulus also assumes), and directions are on the conventional cell's three axes.", "known_errors": "Against measurements, the main method's activation energies with equilibrium vacancies, taken at a pure element's chemical potential or midway between the two and not at these records' narrower limits, were 51% off on average (2.25 eV, and at worst 101% too high, for Mo in MoSi₂) for 10 cases in TiC, ZrC, NbC, NiAl, MoSi₂, TiSi₂, CoSi₂ and TiN, and 9 were too high. That misses our mark for the values. The other functionals erred alike. The cell's size and the search's limits explain a part. The rest, which wasn't tested, is probably that real samples are off stoichiometry, and diffuse by clusters of defects or along boundaries. So diffusion in a real film may be many decades faster. The barrier wasn't checked apart from the other terms. In tests, a final mesh 1.6 times as dense moved 9 barriers by 0.01 eV on average (0.4% of their size, and 0.03 eV at most), and 21 vacancies' formation energies by 0.03 eV on average (1.4% of their size, and 0.13 eV at most). Cells of twice the size moved 14 barriers by 0.09 eV on average (3.0% of their size, and 0.39 eV at most), and 12 vacancies' formation energies by 0.07 eV on average (2.3% of their size, and 0.29 eV at most). VASP in our DFT code's place moved 7 barriers by 0.01 eV on average (0.3% of their size, and 0.02 eV at most), and 4 vacancies' formation energies by 0.01 eV on average (0.3% of their size, and 0.02 eV at most). The search can miss a lower path or form. Of 53 routes that a test searched again, twice as hard and with other potentials, 4 ended with a saddle or a resting form over 0.1 eV lower, and 2 with one that much higher, by up to 23% of the barrier. Binding energies are less sure in proportion. The denser mesh moved 7 of them by 0.03 eV on average (9% of their size, and 0.06 eV at most), and the larger cells moved 10 by 0.04 eV (10%, and 0.14 eV at most).", "doubts": ["Some of these results are doubtful; see the notes after them."], "host": {"name": "hexagonal MoC", "structure": "WC type", "space_group": "P-6m2 (187)", "r²SCAN lattice constants, Å": [2.912, 2.912, 2.817], "r²SCAN bulk modulus, GPa": 365, "supercell": "128 sites, at least 11.27 Å from their images", "formation energy, eV per atom": {"r²SCAN": -0.21, "PBEsol": -0.23, "RPBE": -0.18, "optB86b-vdW": -0.23}, "r²SCAN mean Bader charges, e": {"Mo": 1.34, "C": -1.34}, "r²SCAN chemical potentials, in eV from the pure elements'": {"Mo-rich": {"Mo": 0.0, "C": -0.43}, "C-rich": {"Mo": -0.43, "C": 0.0}}}, "values": {"migration barrier, eV": {"r²SCAN": 2.84, "PBEsol": 3.39, "RPBE": 2.9, "optB86b-vdW": 3.08}, "vacancy's formation energy, eV": {"against pure Mo": {"r²SCAN": 5.99, "PBEsol": 6.28, "RPBE": 5.59, "optB86b-vdW": 6.09}, "Mo-rich": {"r²SCAN": 5.99, "PBEsol": 6.28, "RPBE": 5.59, "optB86b-vdW": 6.09}, "C-rich": {"r²SCAN": 5.56, "PBEsol": 5.83, "RPBE": 5.22, "optB86b-vdW": 5.64}}, "activation energy with equilibrium vacancies, eV": {"Mo-rich": {"r²SCAN": 8.1, "PBEsol": 8.7, "RPBE": 7.73, "optB86b-vdW": 8.4}, "C-rich": {"r²SCAN": 7.67, "PBEsol": 8.25, "RPBE": 7.36, "optB86b-vdW": 7.95}}, "binding energy of the lowest pair, eV": {"r²SCAN": 0.74, "PBEsol": 0.98, "RPBE": 0.76, "optB86b-vdW": 0.76}, "activation energy at a fixed concentration of vacancies, eV": {"r²SCAN": 2.1, "PBEsol": 2.42, "RPBE": 2.15, "optB86b-vdW": 2.32}, "r²SCAN binding energy of a pair 5.04 Å apart, partly with the quicker settings, eV": -0.01, "the path's highest hop that moves the guest": {"in which": "the guest moves 2.85 Å", "its top over the lowest pair, eV": {"r²SCAN": 1.01, "PBEsol": 1.4, "RPBE": 1.08, "optB86b-vdW": 1.11}}, "directions": "That barrier is for travel within the (0 0 1) plane or any equivalent. A vacancy that goes further than 5.1 Å from the guest wasn't tried, and might open more directions at that barrier.", "migration barrier in all three dimensions (an upper bound), eV": {"r²SCAN": 3.71, "PBEsol": 4.09, "RPBE": 3.6, "optB86b-vdW": 3.76}, "agreement": "r²SCAN, PBEsol, RPBE and optB86b-vdW put the migration barrier from 2.84 to 3.39 eV, a spread of 19% of r²SCAN's value."}, "rates": {"about": "Each is log₁₀ of a rate in s⁻¹, as ν exp(−E/kT) with that functional's energy. ν is 4.1 THz, the frequency in a sine-shaped well of the limiting hop's r²SCAN height, length and mass. That leaves out the entropy and the number of equivalent hops, which can add two or more decades, and an error of 0.1 eV is 0.75 decades at 400 °C.", "one pair's passages over the highest saddle": {"100 °C": {"r²SCAN": -25.8, "PBEsol": -33.2, "RPBE": -26.6, "optB86b-vdW": -29.0}, "400 °C": {"r²SCAN": -8.7, "PBEsol": -12.8, "RPBE": -9.1, "optB86b-vdW": -10.4}, "800 °C": {"r²SCAN": -0.7, "PBEsol": -3.3, "RPBE": -1.0, "optB86b-vdW": -1.8}}}, "the lowest form, in r²SCAN": {"form": "The guest is on a site of Mo, 0.15 Å from its centre. Empty or shared sites: C (2.3 Å from the guest), C (2.3 Å from the guest), Mo (3.1 Å from the guest). An atom of C (3.4 Å from the guest) lies off the sites, 1.5 Å from an atom of C. An atom of C (3.8 Å from the guest) lies off the sites, 1.51 Å from an atom of C.", "guest's nearest atoms' distances, Å": {"C": [2.18, 2.21, 2.21, 2.26], "Mo": [2.78, 2.78, 2.81, 2.84]}, "guest's Bader charge, e": 0.69, "guest's Bader volume, Å³": 13.0, "guest's moment, μB": 0.0, "relaxation volume, Å³": -3.5, "atoms around the guest (x y z from it, Å)": "C 0.08 1.63 -1.45; C -1.38 -0.98 -1.42; C 0.07 1.63 1.49; C -1.41 -0.98 1.47; Mo -1.38 2.42 0.01; Mo 0.10 -0.12 -2.78; Mo 0.08 -0.10 2.81; Mo -2.83 -0.12 0.02; Mo 1.54 2.39 0.02; Mo 2.87 -0.29 0.05; Mo -1.34 -2.63 0.05; C 2.22 -2.46 0.50"}, "the highest saddle, in r²SCAN": {"on a hop in which": "an atom of Mo moves 2.81 Å", "that atom's nearest atoms' distances, Å": {"C": [1.92, 1.92, 2.48, 2.48, 2.5, 2.5], "Mo": [2.47]}, "guest's nearest atoms' distances, Å": {"C": [2.22, 2.23, 2.23, 2.23, 2.37, 2.37], "Mo": [2.79, 2.79, 2.8, 2.8]}, "guest's Bader charge, e": 1.14, "guest's Bader volume, Å³": 9.9, "guest's moment, μB": 0.0, "relaxation volume, Å³": 1.6, "atoms around the guest (x y z from it, Å)": "C -1.38 -0.98 1.45; C -1.38 -0.98 -1.45; C 0.16 1.68 1.45; C 0.16 1.68 -1.45; C 1.56 -0.90 1.54; C 1.56 -0.90 -1.54; Mo -1.31 2.46 0.00; Mo -2.79 -0.10 0.00; Mo 0.14 -0.08 2.79; Mo 0.14 -0.08 -2.79; Mo -1.28 -2.64 0.00; Mo 1.65 2.43 0.00; Mo 2.57 -1.46 0.00; C -2.75 1.59 1.40; C -2.75 1.59 -1.40"}, "path": {"about": "Energies here are r²SCAN's with the quicker settings, over form A, which is the lowest with the final ones. These hops can be repeated without end, and each round advances the guest by 2.52 Å along [1 2 0] on average.", "forms": {"A": {"energy, eV": 0.0, "form": "The guest is on a site of Mo, 0.15 Å from its centre. Empty or shared sites: C (2.3 Å from the guest), C (2.3 Å from the guest), Mo (3.1 Å from the guest). An atom of C (3.4 Å from the guest) lies off the sites, 1.5 Å from an atom of C. An atom of C (3.8 Å from the guest) lies off the sites, 1.51 Å from an atom of C."}, "B": {"energy, eV": 0.57, "form": "The guest is on a site of Mo, 0.09 Å from its centre. Empty or shared sites: C (2.2 Å from the guest), Mo (3.0 Å from the guest). An atom of C (4.0 Å from the guest) lies off the sites, 1.42 Å from an atom of C."}, "C": {"energy, eV": 0.81, "form": "The guest is on a site of Mo, 0.11 Å from its centre. Empty or shared sites: C (2.3 Å from the guest), Mo (2.9 Å from the guest). An atom of C (3.5 Å from the guest) lies off the sites, 1.44 Å from an atom of C."}, "D": {"energy, eV": 0.29, "form": "The guest is on a site of Mo, 0.1 Å from its centre. Empty site: Mo (2.9 Å from the guest)."}, "E": {"energy, eV": 2.69, "form": "The guest is on a site of Mo, 0.49 Å from its centre. Empty or shared sites: Mo (3.2 Å from the guest), Mo (3.4 Å from the guest). An atom of Mo (2.5 Å from the guest) lies off the sites, 1.97 Å from an atom of C."}}, "hops": [{"from": "A", "to": "B", "in which": "an atom of C moves 1.94 Å", "top, eV": 1.81}, {"from": "B", "to": "C", "in which": "an atom of C moves 2.05 Å", "top, eV": 1.97}, {"from": "C", "to": "D", "in which": "an atom of C moves 1.58 Å", "top, eV": 1.47}, {"from": "D", "to": "D", "in which": "an atom of Mo moves 2.81 Å", "top, eV": 2.88}, {"from": "D", "to": "E", "in which": "an atom of Mo moves 1.4 Å", "top, eV": 2.78}, {"from": "E", "to": "D", "in which": "an atom of Mo moves 1.7 Å", "top, eV": 2.78}, {"from": "D", "to": "D", "in which": "the guest moves 2.85 Å", "top, eV": 1.01}, {"from": "D", "to": "C", "in which": "an atom of C moves 1.58 Å", "top, eV": 1.47}, {"from": "C", "to": "B", "in which": "an atom of C moves 2.05 Å", "top, eV": 1.97}, {"from": "B", "to": "A", "in which": "an atom of C moves 1.94 Å", "top, eV": 1.81}]}, "notes_on_the_results": {"doubts": ["The host's atoms are arranged otherwise in the lowest pair than round the lone vacancy. The other methods take r²SCAN's choice for each, which may itself make their binding energies differ."]}, "run_times": ["r²SCAN relaxation of the perfect supercell, in our DFT code (128 atoms): 54 s on 16 vCPUs (AMD EPYC).", "r²SCAN single points at the full cutoff, on the fine mesh with a search for lower electronic states, and on the coarse mesh, in our DFT code, 2 runs (127 to 128 atoms): 450 to 935 s each on 16 vCPUs (AMD EPYC, Intel Xeon).", "single points in PBEsol, RPBE, optB86b-vdW, in our DFT code, 2 runs (127 to 128 atoms): 96 to 112 s each on 8 vCPUs (AMD EPYC).", "relaxations of a reference crystal or molecule in each functional, in our DFT code, 8 runs (1 to 8 atoms): 5 to 183 s each on 8 vCPUs (AMD EPYC).", "a search for forms and paths with the learned potential PET-OMat-S 1.0, which only proposes structures (127 atoms): 1,464 s on 8 vCPUs (Intel Xeon).", "a stretch of the search for the lowest path, which is many r²SCAN relaxations and elastic bands, in our DFT code (127 atoms): 282 s on one H100.", "r²SCAN single points at the full cutoff, on the fine mesh with a search for lower electronic states, and on the coarse mesh, in our DFT code, 6 runs (127 to 128 atoms): 28 to 34 s each on one H100.", "single points in PBEsol, RPBE, optB86b-vdW, in our DFT code, 2 runs (127 to 128 atoms): 12 to 41 s each on one H100.", "a search for single sites' forms with the learned potential PET-OMat-S 1.0, which only proposes structures, 2 runs (127 to 128 atoms): 51 to 419 s each on 4 vCPUs (AMD EPYC, Intel Xeon).", "r²SCAN relaxations of one site, in our DFT code, 2 runs (127 to 128 atoms): 111 to 503 s each on 8 vCPUs (AMD EPYC, AMD EPYC 9755)."]}